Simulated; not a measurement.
{"formula": "Al2SiO5", "space_group": "Pnnm", "property": "point defect", "of": {"defect": "Er on Al's site", "site": ["Al", "4e", 0, 0, 0.2418]}, "method": {"name": "r²SCAN supercell at one k-point, searched from several starting structures in PBEsol, corrected for its size, and set against HSE06's band edges, with the 4f electrons of Er held in the core, as many as Er³⁺ has", "program": "VASP 6.6.1, with our DFT code for the band edges and the permittivity, and pydefect 0.10.1 for the correction", "known_error": "This sort of defect wasn't checked systematically, but donors' levels deeper than 0.1 eV were 0.4 eV from measured ones on average, and anion vacancies' 0.6 eV; any level at which the 4f shell of Er gains or loses an electron is missing, and so is any charge that needs one; formation energies were 0.5 eV off for Schottky and Frenkel pairs, nearly all in halides, and a like calculation of neutral oxygen vacancies was 0.8 eV off."}, "notes": ["The 4f electrons of Er are held in the core, so any band edge, level or trapping that they would bring is left out.", "O₂ is taken as no richer than at 1000 K and 1 bar, and all else is at 0 K.", "An electron that might trap itself beside it wasn't sought. Only the nearest neighbours are listed, so longer bonds may be left out. HSE06 often makes so wide a gap too narrow, by a few tenths of an eV or, in the widest, by over 2 eV, so levels may lie further from one edge or both than is given, and one just inside the true gap may be missed. The edges' error also passes into the formation energies of charged states, and of those with a shallow or localised carrier.", "The remaining notes are on the crystal's structure and ground state.", "The gap in r²SCAN is typically 20 to 30% too narrow, by our tests."], "caution": "Some of these results are doubtful; see the notes after them.", "structure": {"cell": {"a": 7.791, "b": 7.897, "c": 5.558}, "sites": [["Al", "4e", 0, 0, 0.2418], ["Al", "4g", 0.1297, 0.3612, 0], ["Si", "4g", 0.2462, 0.7484, 0], ["O", "4g", 0.0773, 0.1371, 0], ["O", "4g", 0.1029, 0.5999, 0], ["O", "4g", 0.4247, 0.6376, 0], ["O", "8h", 0.2298, 0.8666, 0.2396]], "relaxed_in": "r²SCAN", "starting_structure": "a measured one from the Crystallography Open Database"}, "values": {"host_band_gap_eV": 6.83, "stable_charges": [0], "transition_levels": [], "formation_energy_with_fermi_level_at_valence_band_top_eV": {"0": 2.14}, "formation_energy_with_fermi_level_in_mid_gap_eV": 2.14, "growth_for_these_energies": {"favours_the_defect": "most", "chemical_potentials_from_elements_at_0_K_eV": {"Er": -8.76, "Al": -6.62}, "in_equilibrium_with": ["solid Al₂O₃ from the Materials Project", "solid Er₂Si₂O₇ from the Materials Project"]}}, "ground_state": {"method": "r²SCAN", "program": "our DFT code", "energy_above_hull_meV_per_atom": 0, "magnetic_order": "none"}, "notes_on_the_results": {"notes": ["Charges from +2 to −2 were calculated, in a supercell of 64 atoms whose images lie 9.6 Å apart. There, at one mean-value k-point, away from Γ, VASP relaxed 17 defect structures with PBEsol, and then, with r²SCAN, the best at each charge that the defect held. A relaxation stops, often at its first step in the second functional, once it is predicted to gain under 4 meV more in the first or 8 meV in the second, and that gain is counted. One that runs out of steps may have up to 50 meV left. The size correction (after Kumagai and Oba) uses a static permittivity of 5.4 to 8.6 by axis. Of two sites it is on the one that is lowest at a charge of 0, by 0.43 eV in PBEsol. Its other charges were started only there, and on another site its levels may differ.", "Aligned by the mean electrostatic potential, HSE06's valence-band top lies 0.91 eV below r²SCAN's, and its conduction-band bottom 0.24 eV above r²SCAN's, whose gap is 5.68 eV with the supercell's settings. Unless it is said below, a deep level stays put while those edges move, so its depth changes by that edge's shift.", "At a charge of 0, it has 6 O at 2.10 to 2.23 Å, where Al had 6 O at 1.83 to 2.08 Å. At a charge of +1 the defect has the localised hole. 81% of its orbital is on one O, with 7% on another O nearby. The first O's 3 bonds to Al, of 1.80 to 1.83 Å, lengthen by 0.12 Å.", "The following capture's numbers are only for information, and aren't settled, since the energy of one of its two charges isn't. At a charge of +1 the defect can capture an electron from the conduction-band bottom, which frees 5.60 eV. The atoms then move, by 1.5 amu^½ Å in mass-weighted distance, and give 1.48 eV to phonons, so the emission peaks at 4.12 eV. Of that relaxation, 0.48 eV is the correction for the cell's size, mostly for the ions' polarisation beyond it. The motion and its forces are only those within the cell. By the forces that set off that motion, the phonons' mean energy is 82 meV, and so the Huang–Rhys factor is 18. That makes the band 0.82 eV wide at half its height in the cold, and 0.86 eV at 300 K. The two states' parabolas cross 2.9 eV up, which is the classical barrier to capture without light. Any error in HSE06's gap passes into these energies.", "A hole traps itself beside it by 1.22 eV, and in the perfect crystal by 1.17 eV, so the defect hardly binds it, and the energy and levels at a charge of +1 aren't counted.", "These numbers aren't settled, and are only for information. With the Fermi level at the valence-band top, the formation energy came out at 4.16 eV at a charge of +2 and 0.91 eV at +1. A localised carrier's energy is from an orbital of the distorted cell without it, and moves with its band edge from r²SCAN to HSE06. Counted from the valence-band top, the runs put the level (+1/0) at 1.22 eV.", "Another form of this crystal is 2 meV per atom lower, so this one may be unstable to a distortion that this supercell can't hold."]}, "run_times": {"this_property": ["Our DFT code, r²SCAN single point (32 atoms, 24 k-points): 11 s on 4 vCPUs (AMD EPYC).", "Our DFT code, HSE06 single point (32 atoms, 16 k-points): 43 s on 16 vCPUs (AMD EPYC).", "Our DFT code, r²SCAN single point with band energies (32 atoms, 54 k-points, bands at 4 k-points): 16 s on 4 vCPUs (AMD EPYC).", "Our DFT code, r²SCAN DFPT Γ-point phonons, permittivity and Born charges with their ground state (32 atoms, 24 k-points, further k-points of its own for the field's response): 50 s on 16 vCPUs (AMD EPYC).", "pydefect, finite-size charge corrections, 20 runs: 2 to 5 s each on 4 vCPUs (AMD EPYC), summing to 52 s.", "Its runs, timed or not, include those on the perfect crystal, and any on an element, but not those behind its hull of competing phases."]}}